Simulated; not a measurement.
{"property": "capture of carriers at a defect's level", "host": "Hf₀.₅Zr₀.₅O₂ in hafnia's polar orthorhombic form, with Hf and Zr in alternate (001) planes", "formula": "HfZrO4", "space_group": "Pc", "defect": "N on a site of O next to Ti on a site of Hf", "symbol": "N_O–Ti_Hf", "level": "(-1/-2)", "lies_on": "site 4 of O's 4 kinds (2 Hf and 2 Zr at a mean 2.19 Å in the crystal)", "series": ["Capture at the levels of N_O–Ti_Hf in Hf₀.₅Zr₀.₅O₂ in hafnia's polar orthorhombic form, with Hf and Zr in alternate (001) planes", "Capture at the (-1/-2) level of N_O in Hf₀.₅Zr₀.₅O₂ in hafnia's polar orthorhombic form, with Hf and Zr in alternate (001) planes, alone and with a neighbouring defect", "Capture at the (-1/-2) level of Ti_Hf in Hf₀.₅Zr₀.₅O₂ in hafnia's polar orthorhombic form, with Hf and Zr in alternate (001) planes, alone and with a neighbouring defect"], "method": "Every value is calculated by DFT, and not measured, in our plane-wave PAW DFT code. Each is under its method's name: the screened hybrid HSE06; DD-r²SCAN, which is r²SCAN with a share of 1/ε∞ = 0.205 of unscreened exact exchange; the middle-range hybrid HISS; or plain r²SCAN, whose gap is too narrow. The cell has 144 sites, on r²SCAN's lattice, with one mean-value k-point and smooth cutoffs centred on 510 eV (HSE06 and HISS) and 540 eV (DD-r²SCAN and r²SCAN). Each charge's start came from a search of many sites, shapes and spins in r²SCAN and HSE06, on an earlier build. HSE06 relaxed those starts. To find two states that a downhill path joins, one charge's structure is then given the other charge and relaxed. Each method relaxed both states at those spins, and followed each along the line through the minima, with closed shells kept unpolarised. Lower electronic states were searched for at both minima's structures, and not at the other points. The points take a looser SCF tolerance than the default, which moved a test's energy by under 0.2 meV. Where the carrier leaves its orbital on the defect, the difference of the two curves is extended as a straight line. Levels have Kumagai and Oba's correction (Phys. Rev. B 89, 195205), and count from that method's own band edges. The ions beyond the cell are added, as a second vibration that a point charge displaces, to the relaxation energies, Huang–Rhys factors, light, barriers and cross-sections. Cross-sections follow Alkauskas, Yan and Van de Walle (Phys. Rev. B 90, 075202), on each method's anharmonic curves. All take HSE06's electron–phonon coupling with the bands within 26 meV of the edge, uncorrected for the cell's charge, and a point charge's Sommerfeld factor at HSE06's harmonic mean mass. That analysis is by our own code. There is no spin–orbit coupling, dispersion term, vibrational entropy or narrowing of the gap by vibrations.", "lab_check": {"result": "This kind missed most of the marks that were set before it was compared with measurements. Only its levels passed. The figures are HSE06's, mostly for Si, Ge and GaN, and no gate oxide or silicon nitride was checked.", "levels": "Passed in HSE06 and DD-r²SCAN, and missed in the other two. 55 of 57 were found, and missed by 0.13 eV on average (10% of the gap), and by up to 0.67. DD-r²SCAN's missed by 0.13, HISS's by 0.18 and r²SCAN's by 0.28. Differences within a host missed by 0.14 eV, which is 90% of their mean size, though those over 0.2 eV had the right sign in 93% of pairs. The only three in oxides (Ga₂O₃ and ZnO) were all about 0.4 eV too shallow (34 to 71% of their depth). HSE06's gaps of GaN and AlN are 8% too narrow, and the other hybrids' 5 to 16% too wide. Oxides' gaps may be further off.", "relaxation_energies": "Missed. 20 were too large by 0.17 eV on average (53% of the measured mean), as an offset and not a factor, and the other hybrids' were larger still. In GaN about 0.07 eV of that comes from how the measured ones are defined. Changes within a host were good to 28%, and those over 0.1 eV had the right sign in 96% of pairs. Ten phonon energies were 37% too low, largely as they leave out the ions beyond the cell.", "light": "Missed. All 16 energies were too low, by 0.45 eV on average (17%; DD-r²SCAN's missed by 12% and HISS's by 11%) and by up to 1.3 in ZnO, though changes over 0.2 eV within a host all had the right sign. Ten widths in GaN were within 11% on average, but their order was unreliable.", "cross_sections": "Missed badly. 30 of 44 got a value. The 16 that release under three times their relaxation energy were off by a median factor of 10, and by up to 10⁵. The other 14 were off by a median factor of about 6,000, and by up to 10¹⁰ or more, nearly all too low, as were all 7 at attractive centres.", "barriers": "Missed. The cross-sections' own had a value for only 11, which missed by 0.02 eV on average, or as much as their size. Of the 16 classical barriers on the curves, 8 were under 0.1 eV, and the rest were 0.12 to 2.3 eV. So a high barrier or a small cross-section here doesn't show that the real capture is slow."}, "known_error": "A random sample, of 69 levels of 25 defects, was repeated in HSE06 in a cell about twice as large, at one k-point. In gaps over 2 eV the levels moved by 0.3% of the gap on average, the relaxation energies by 1.5% of their mean and the barriers by 5% of theirs. In narrower gaps those were 1.3%, 7% and 27%, the last mostly in a few cases. Cross-sections typically moved under twofold, but at worst by over 10⁵ (in Ge). By the later, fuller set of those repeats, about one in nine distances between the minima, and one in seven Huang–Rhys factors, moved by 10% or more. Searching 26 crossings in all coordinates changed their barriers by about 20% of their mean, and lowered 5 by over 0.1 eV. In a small cell, VASP's HSE06 repeated 172 sums of the two relaxation energies to 0.3% of their mean in the wider gaps, and to 0.5% in the narrower. In one more it ended in another electronic state, and was 55% higher. A barrier that rests on an extended curve is rough. Searching 61 defects again, with three times the random moves, found a lower state at 7 of their 183 stable charges (4%).", "definitions": "Q is the mass-weighted distance along the straight line from the higher charge's minimum (x = 0) to the lower's (x = 1). A charge's relaxation energy is its energy at the other's structure above its own minimum. Its phonon energy is from the cell's curvature along Q about that minimum, and its Huang–Rhys factor counts the phonons in its relaxation. A barrier on the curves is the least classical energy at which the two states meet, with the carrier at its band's edge. Tunnelling or a crossing off the line can make a real activation energy far lower, and a repulsive centre's field adds to it. Marcus's is (released − λ)²/4λ, for the mean relaxation energy λ, where the two are within twofold. A capture is inverted if it releases more than the final charge's relaxation energy. Light's energies are vertical ones, between the level and that band's edge. They're given where they lie in the gap and both charges keep the carrier on the defect, and don't show that it glows. A width is at half height, for a Gaussian. It takes one vibration along the line for all those in the cell, and so is narrower than they would give wherever soft and stiff ones both take part. A cross-section is for direct capture by many phonons alone, into one final structure, and is the coefficient over √(3kT/m), with the density-of-states mass. It leaves out capture through excited or hydrogen-like states, other vibrations, Auger capture and light, so a real one can be far larger. The carrier is taken to be in its band, though many oxides trap holes by themselves. A host's atom between the sites, with an empty site beside it, has sometimes just swung aside by about 1 Å, with its bonds whole. A small v is a vacancy.", "notes_with_values_in_HSE06_unless_they_name_another_method": ["In this host HSE06 traps a hole with no defect, about 0.35 eV from its band's edge. So a defect binds one only by as much as its level is deeper than that.", "Some of these results are doubtful; see the notes after them."], "band_gap_eV": {"HSE06": 5.62, "DD-r²SCAN": 6.33, "HISS": 6.49, "r²SCAN": 4.47}, "level_above_valence_band_eV": {"HSE06": 4.17, "DD-r²SCAN": 4.46, "HISS": 4.41, "r²SCAN": 3.71}, "distance_between_the_minima_u½Å": {"HSE06": 1.85, "DD-r²SCAN": 1.87, "HISS": 1.93, "r²SCAN": 1.63}, "longest_move_of_an_atom_Å": {"HSE06": 0.17, "DD-r²SCAN": 0.17, "HISS": 0.17, "r²SCAN": 0.15}, "part_of_each_relaxation_energy_from_ions_beyond_the_cell_eV": 0.29, "states": [{"charge": -1, "net_spin_μB": 0, "structure_in_HSE06": "One N lies on a 4-fold site of O, with 1 Ti at 1.87 Å, 2 Zr at 2.15 to 2.28 Å, 1 Hf at 2.23 Å and 6 O at 2.58 to 2.74 Å. One Ti lies on a 7-fold site of Hf, with 1 N at 1.87 Å and 6 O at 1.95 to 2.45 Å. Those two atoms are 1.87 Å apart.", "relaxation_energy_eV": {"HSE06": 1.04, "DD-r²SCAN": 1.07, "HISS": 1.16, "r²SCAN": 0.89}, "phonon_energy_meV": {"HSE06": 46, "DD-r²SCAN": 47, "HISS": 48, "r²SCAN": 46}, "Huang_Rhys_factor": {"HSE06": 20.0, "DD-r²SCAN": 20.0, "HISS": 22.0, "r²SCAN": 17.0}}, {"charge": -2, "net_spin_μB": 1, "structure_in_HSE06": "One N lies on a 4-fold site of O, with 1 Ti at 2.05 Å, 2 Zr at 2.09 to 2.15 Å, 1 Hf at 2.16 Å and 4 O at 2.60 to 2.70 Å. One Ti lies on a 7-fold site of Hf, with 1 N at 2.05 Å and 6 O at 2.09 to 2.40 Å. Those two atoms are 2.05 Å apart.", "relaxation_energy_eV": {"HSE06": 1.09, "DD-r²SCAN": 1.13, "HISS": 1.24, "r²SCAN": 0.84}, "phonon_energy_meV": {"HSE06": 43, "DD-r²SCAN": 43, "HISS": 44, "r²SCAN": 43}, "Huang_Rhys_factor": {"HSE06": 22.0, "DD-r²SCAN": 23.0, "HISS": 25.0, "r²SCAN": 16.0}}], "electron_capture": {"reaction": "N_O–Ti_Hf(-1) + e⁻ → N_O–Ti_Hf(-2)", "centre": "repulsive", "energy_released_eV": {"HSE06": 1.45, "DD-r²SCAN": 1.87, "HISS": 2.08, "r²SCAN": 0.75}, "barrier_on_the_curves_eV": {"HSE06": 0.03, "r²SCAN": 0.0}, "Marcus's_barrier_eV": {"HSE06": 0.04, "DD-r²SCAN": 0.13, "HISS": 0.16, "r²SCAN": 0.0}, "emitted_light_eV": {"HSE06": 0.36, "DD-r²SCAN": 0.74, "HISS": 0.84}, "its_width_at_0_K_eV": {"DD-r²SCAN": 0.59, "HISS": 0.63}, "absorbed_light_that_frees_the_carrier_eV": {"HSE06": 2.49, "DD-r²SCAN": 2.94, "HISS": 3.24, "r²SCAN": 1.64}, "doubts_on_the_cross_section": "With the coupling at N_O–Ti_Hf(-1) instead, HSE06 gives 7.2e-18 cm².", "direct_multiphonon_cross_section_at_300_K_cm²": {"HSE06": 1.2e-16, "DD-r²SCAN": 1.4e-17, "HISS": 9.5e-18, "r²SCAN": 1.9e-16}, "its_range_among_the_hybrids_in_decades": 1.1, "in_HSE06": {"coupling_eV_per_u½Å": 0.041, "coupling_taken_at": "N_O–Ti_Hf(-2)", "Sommerfeld_factor_at_300_K": 0.015, "coefficient_at_300_K_cm³_per_s": 1e-09, "cross_section_cm²": {"150 K": 3.1e-17, "450 K": 2.1e-16}, "its_activation_energy_near_300_K_eV": 0.04}}, "hole_capture": {"reaction": "N_O–Ti_Hf(-2) + h⁺ → N_O–Ti_Hf(-1)", "centre": "attractive", "energy_released_eV": {"HSE06": 4.17, "DD-r²SCAN": 4.46, "HISS": 4.41, "r²SCAN": 3.71}, "barrier_on_the_curves_eV": {"HSE06": "over 2.5", "DD-r²SCAN": "over 2.5", "HISS": "over 2.5", "r²SCAN": "over 2.5"}, "Marcus's_barrier_eV": {"HSE06": 2.28, "DD-r²SCAN": "over 2.5", "HISS": 2.15, "r²SCAN": 2.35}, "emitted_light_eV": {"HSE06": 3.13, "DD-r²SCAN": 3.39, "HISS": 3.25, "r²SCAN": 2.83}, "its_width_at_0_K_eV": {"HSE06": 0.54, "DD-r²SCAN": 0.54, "HISS": 0.56, "r²SCAN": 0.51}, "absorbed_light_that_frees_the_carrier_eV": {"HSE06": 5.26, "DD-r²SCAN": 5.59, "HISS": 5.65}, "doubts_on_the_cross_section": "In HSE06 the capture releases over three times its relaxation energy, where one vibration gives far too little, and other routes usually take over. The coupling along the line is very weak, as it is where symmetry forbids it, so other vibrations, or a band just past the edge, may carry the capture. An attractive centre often captures much faster through its hydrogen-like states.", "direct_multiphonon_cross_section_at_300_K_cm²": {"HSE06": "under 1e-24", "DD-r²SCAN": "under 1e-24", "HISS": "under 1e-24", "r²SCAN": "under 1e-24"}, "in_HSE06": {"coupling_eV_per_u½Å": 0.0038, "coupling_taken_at": "N_O–Ti_Hf(-1)", "Sommerfeld_factor_at_300_K": 18.0}}, "agreement_between_methods": {"the_level_lies": {"in the gap's upper half": "HSE06, DD-r²SCAN, HISS and r²SCAN"}, "the_lower_barrier_on_the_curves_is": {"the electron's": "HSE06, DD-r²SCAN, HISS and r²SCAN"}, "the_electron's_capture_is": {"inverted": "HSE06, DD-r²SCAN and HISS", "not inverted": "r²SCAN"}, "the_hole's_capture_is": {"inverted": "HSE06, DD-r²SCAN, HISS and r²SCAN"}, "range_of_λ_among_the_hybrids_as_percent_of_its_mean": 12}, "atoms_in_HSE06": {"orbital_that_takes_the_carrier": "By Löwdin's projections at x = 0.5 and one k-point, which can make like atoms differ, it has 82% on Ti1 (mostly d), and 1% on the half of the atoms that is furthest from the defect.", "bonds_and_near_distances_that_change_most_Å_from_-1_to_-2": ["N1–Ti1 1.871 → 2.048", "O1–Ti1 1.946 → 2.089", "Zr2–N1 2.281 → 2.155", "Zr3–O1 2.213 → 2.096", "O2–Ti1 2.006 → 2.121", "O3–Ti1 2.102 → 2.202"], "columns": "atom | place at x = 0, in Å from the defect's middle | move to x = 1, in Å | moments at x = 0 and 1, in μB | Bader charges likewise", "nearest_atoms": ["N1 | -0.64 -0.45 0.52 | -0.09 -0.04 0.07 | 0.00 0.01 | -1.62 -1.71", "Ti1 | 0.64 0.45 -0.52 | 0.05 -0.01 -0.05 | 0.00 0.87 | 2.35 2.07", "O1 | -0.18 2.02 -1.32 | -0.06 0.10 -0.07 | 0.00 0.01 | -1.33 -1.37", "O2 | 1.22 1.49 1.10 | 0.02 0.02 0.09 | 0.00 0.01 | -1.33 -1.35", "O3 | 1.65 -0.82 -1.86 | 0.12 -0.10 -0.07 | 0.00 0.01 | -1.37 -1.39", "Zr1 | 0.35 -1.83 1.83 | -0.03 0.02 -0.01 | 0.00 0.01 | 2.68 2.66", "O4 | 1.97 -0.85 0.61 | -0.01 -0.02 -0.01 | 0.00 0.01 | -1.36 -1.37", "Hf1 | -1.92 -1.84 -0.66 | 0.02 0.02 0.02 | 0.00 0.01 | 2.75 2.73", "Zr2 | -2.25 0.46 1.85 | 0.02 -0.03 -0.02 | 0.00 0.01 | 2.70 2.67", "O5 | 2.44 1.53 -1.42 | -0.01 -0.03 0.02 | 0.00 0.01 | -1.35 -1.37", "O6 | -0.98 -0.60 -2.03 | 0.04 0.02 0.02 | 0.00 0.01 | -1.36 -1.37", "O7 | -1.41 -2.88 1.14 | 0.00 -0.05 -0.01 | 0.00 0.00 | -1.37 -1.37", "O8 | -0.90 -0.52 3.15 | 0.00 0.00 0.04 | 0.00 0.00 | -1.39 -1.39", "O9 | -3.34 -0.90 0.60 | -0.05 -0.03 0.00 | 0.00 0.00 | -1.39 -1.39", "Zr3 | 0.38 3.12 -3.16 | -0.03 -0.01 0.01 | 0.00 0.01 | 2.74 2.73"]}, "curves_in_HSE06": {"columns": "x | Q in u½Å | the cell's energy in eV above its own minimum, of N_O–Ti_Hf(-1) | of N_O–Ti_Hf(-2). Brackets mark a point that the curve leaves out, as one charge's electrons are changing their state there or before it, and a dash one that wasn't obtained.", "points": ["-1.52 | -2.81 | 2.631 | –", "-1.16 | -2.14 | 1.428 | –", "-0.79 | -1.47 | 0.626 | (2.189)", "-0.41 | -0.77 | 0.159 | 1.614", "0.00 | 0.00 | 0.000 | 0.800", "0.25 | 0.46 | 0.052 | 0.443", "0.50 | 0.92 | 0.201 | 0.194", "0.75 | 1.39 | 0.436 | 0.048", "1.00 | 1.85 | 0.751 | 0.000", "1.43 | 2.64 | 1.454 | 0.134", "1.90 | 3.52 | 2.479 | 0.594", "2.40 | 4.43 | 3.786 | 1.399", "2.91 | 5.38 | 5.438 | 2.606"]}, "host_crystal": {"primitive_cell_Å": ["0.0000 5.0511 0.0000", "-0.0077 0.0000 5.0781", "5.2654 0.0000 -0.0080"], "supercell_matrix": [[-2, 1, -1], [1, -2, -1], [-1, -2, 1]], "nearest_image_Å": 12.5, "means_over_directions_in_r²SCAN": {"optical_permittivity": 4.88, "static_permittivity": 23.6, "mean_longitudinal_optical_phonon_meV": 83}, "masses_of_one_band_and_valley_in_HSE06": {"electron": {"density_of_states": 1.8, "harmonic_mean": 1.8}, "hole": {"density_of_states": 2.5, "harmonic_mean": 1.7}}}, "notes_on_the_results": {"notes_with_values_in_HSE06_unless_they_name_another_method": ["This N_O–Ti_Hf(-2) lies 0.05 eV above the lowest that was found at that charge. The level between the two charges' lowest states is at 4.12 eV from the valence band's edge.", "In the search for starts this pair at -2 lay above its separated parts at every Fermi level, so there it isn't bound, and would last only while they can't move.", "When the lowest N_O–Ti_Hf(-2) was given a hole, it relaxed to a state 0.09 eV above the lowest N_O–Ti_Hf(-1)."]}, "run_times": ["HSE06 relaxation and search for lower electronic states in our DFT code, 4 runs (144 atoms): 36 to 42 s each on one H100.", "HSE06 in our DFT code: both charges' relaxations, the points of both curves, and the searches for lower electronic states (144 atoms): 244 s on one H100.", "HSE06 relaxation of the perfect supercell, and band edges in the primitive cell, in our DFT code (144 atoms): 24 s on one H200.", "HSE06 electron–phonon couplings with the band edges in our DFT code (144 atoms): 180 s on one H100.", "DD-r²SCAN in our DFT code: both charges' relaxations, the points of both curves, and the searches for lower electronic states (144 atoms): 297 s on one H100.", "DD-r²SCAN relaxation of the perfect supercell, and band edges in the primitive cell, in our DFT code (144 atoms): 24 s on one H200.", "HISS in our DFT code: both charges' relaxations, the points of both curves, and the searches for lower electronic states (144 atoms): 407 s on one H100.", "HISS relaxation of the perfect supercell, and band edges in the primitive cell, in our DFT code (144 atoms): 34 s on one H200.", "r²SCAN in our DFT code: both charges' relaxations, the points of both curves, and the searches for lower electronic states (144 atoms): 866 s on 32 vCPUs (Intel Xeon 6975P-C).", "r²SCAN relaxation of the perfect supercell, and band edges in the primitive cell, in our DFT code (144 atoms): 17 s on 32 vCPUs (AMD EPYC)."]}